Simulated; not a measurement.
{"series": "CHNC* → CH* + CN*, on the clean faces of conductors", "what_changes": "the face", "about": "These values are gathered from the members' own records, and the series may have further members that aren't given here. A pair of members is compared in the methods that have both. The methods disagree on it if two put it in opposite orders, each by more than any stated margin, and it's otherwise too close to tell if one is within that margin. Signs are counted likewise. A percentage is null where the mean size is within the margin. Agreement between methods doesn't show that they're right.", "quantities": [{"quantity": "the reaction's energy, in eV", "methods_and_checks": ["Plane-wave PAW DFT. rev-vdW-DF2 made the structures and vibrations, from starts that learned potentials proposed, and r²SCAN+rVV10, optB88-vdW and RPBE are single points on those structures. optB88-vdW is close kin to rev-vdW-DF2, so their agreement shows little, and RPBE has no dispersion, so it binds large fragments too weakly. A star marks what is adsorbed. Each fragment is alone in its cell on a clean face, where a film that grows is crowded and rough. Energies are electronic, with no zero-point energy unless they say so. Against 9 binding energies of H, O and small molecules on Ru, Rh and Ir, derived from measurements, the mean absolute error was 0.33 eV (29% of the mean size) in rev-vdW-DF2, 0.49 (43%) in r²SCAN+rVV10, 0.33 (29%) in optB88-vdW and 0.29 (25%) in RPBE. In rev-vdW-DF2, all of them were too strong. RPBE's error is mostly that of NH₃ and two alkanes, which it binds too weakly or not at all. In rev-vdW-DF2, 7 differences between them of over 0.2 eV (0.61 on average) were 25% off, and 100% had the right sign. So rev-vdW-DF2 missed our pass mark (0.2 eV and 25%, with differences under 50% off and 85% right in sign). Trends between faces are barely tested. No measured case had a halogen, a precursor or a large ligand, or was on Mo or a compound."], "members": [{"member": "CoSi(100)", "rev-vdW-DF2": -0.1, "r²SCAN+rVV10": -0.34, "optB88-vdW": -0.12, "RPBE": -0.08}, {"member": "CoSi₂(110)", "rev-vdW-DF2": -0.11, "r²SCAN+rVV10": -0.35, "optB88-vdW": -0.17, "RPBE": -0.18}, {"member": "Ir(111)", "rev-vdW-DF2": -0.62, "r²SCAN+rVV10": -0.79, "optB88-vdW": -0.62, "RPBE": -0.58}, {"member": "IrSi(011)", "rev-vdW-DF2": 0.43, "r²SCAN+rVV10": 0.38, "optB88-vdW": 0.43, "RPBE": 0.53}, {"member": "Mo(111)", "rev-vdW-DF2": -0.98, "r²SCAN+rVV10": -1.08, "optB88-vdW": -0.92, "RPBE": -0.73}, {"member": "Ni(111)", "rev-vdW-DF2": -0.69, "r²SCAN+rVV10": -0.89, "optB88-vdW": -0.71, "RPBE": -0.67}, {"member": "Pt(111)", "rev-vdW-DF2": -0.4, "r²SCAN+rVV10": -0.62, "optB88-vdW": -0.35, "RPBE": -0.33}, {"member": "Rh(111)", "rev-vdW-DF2": -0.68, "r²SCAN+rVV10": -0.83, "optB88-vdW": -0.71, "RPBE": -0.7}, {"member": "Ru(0001)", "rev-vdW-DF2": -0.89, "r²SCAN+rVV10": -1.05, "optB88-vdW": -0.93, "RPBE": -0.91}, {"member": "Ru(10-11)", "rev-vdW-DF2": -1.52, "r²SCAN+rVV10": -1.68, "optB88-vdW": -1.51, "RPBE": -1.55}, {"member": "RuAl(110)", "rev-vdW-DF2": -0.97, "r²SCAN+rVV10": -1.2, "optB88-vdW": -0.92, "RPBE": -0.78}, {"member": "ScSi(010)", "rev-vdW-DF2": -1.04, "r²SCAN+rVV10": -1.24, "optB88-vdW": -1.13, "RPBE": -1.15}, {"member": "δ-Ni₂Si(100)", "rev-vdW-DF2": -0.5, "r²SCAN+rVV10": -0.76, "optB88-vdW": -0.57, "RPBE": -0.42}], "agreement": {"margin": 0.05, "all methods but RPBE": {"on_each_member's_sign": {"agree": 13, "disagree": 0}, "on_each_pair's_order": {"agree": 70, "disagree": 0, "too_close_to_tell": 8}}, "all methods": {"on_each_member's_sign": {"agree": 13, "disagree": 0}, "on_each_pair's_order": {"agree": 69, "disagree": 2, "too_close_to_tell": 7}}, "r²SCAN+rVV10 against rev-vdW-DF2": {"on_each_member's_sign": {"agree": 13, "disagree": 0}, "on_each_pair's_order": {"agree": 71, "disagree": 0, "too_close_to_tell": 7}, "mean_difference": -0.183, "mean_absolute_difference_as_percent_of_the_mean_size": 26.7, "mean_absolute_difference_in_changes_between_members_as_percent_of_their_mean_size": 11.9}, "optB88-vdW against rev-vdW-DF2": {"on_each_member's_sign": {"agree": 13, "disagree": 0}, "on_each_pair's_order": {"agree": 72, "disagree": 0, "too_close_to_tell": 6}, "mean_difference": -0.0123, "mean_absolute_difference_as_percent_of_the_mean_size": 5.6, "mean_absolute_difference_in_changes_between_members_as_percent_of_their_mean_size": 9.7}, "RPBE against rev-vdW-DF2": {"on_each_member's_sign": {"agree": 13, "disagree": 0}, "on_each_pair's_order": {"agree": 72, "disagree": 2, "too_close_to_tell": 4}, "mean_difference": 0.04, "mean_absolute_difference_as_percent_of_the_mean_size": 11.4, "mean_absolute_difference_in_changes_between_members_as_percent_of_their_mean_size": 20.0}}}, {"quantity": "the barrier, as the rise from the reactants to the highest of them, the top and the products, in eV", "methods_and_checks": ["Plane-wave PAW DFT. rev-vdW-DF2 made the structures and vibrations, from starts that learned potentials proposed, and r²SCAN+rVV10, optB88-vdW and RPBE are single points on those structures. optB88-vdW is close kin to rev-vdW-DF2, so their agreement shows little, and RPBE has no dispersion, so it binds large fragments too weakly. A star marks what is adsorbed. Each fragment is alone in its cell on a clean face, where a film that grows is crowded and rough. Energies are electronic, with no zero-point energy unless they say so. Against 15 barriers of small molecules on Ru, Rh, Ir and NiAl, derived from measurements (three are those of functionals that match molecular beams, one of them RPBE), the mean absolute error was 0.41 eV (46% of the mean size) in rev-vdW-DF2, 0.50 (55%) in r²SCAN+rVV10, 0.35 (39%) in optB88-vdW and 0.16 (18%) in RPBE. On average rev-vdW-DF2 put the 7 from the gas 0.56 eV (77%) too low, the 5 splittings on the surface 0.29 eV (31%) too low and the 3 recombinations 0.28 eV (22%) too high. In rev-vdW-DF2, 29 differences between them of over 0.2 eV (0.87 on average) were 58% off, and 86% had the right sign. So rev-vdW-DF2 missed our pass mark (0.2 eV and 25%, with differences under 50% off and 85% right in sign). RPBE met it. Trends between faces are barely tested. No measured case had a halogen, a precursor or a large ligand, or was on Mo or a silicide."], "members": [{"member": "CoSi(100)", "rev-vdW-DF2": 0.98, "r²SCAN+rVV10": 1.0, "optB88-vdW": 0.9, "RPBE": 0.92}, {"member": "CoSi₂(110)", "rev-vdW-DF2": 1.19, "r²SCAN+rVV10": 1.26, "optB88-vdW": 1.08, "RPBE": 1.08}, {"member": "Ir(111)", "rev-vdW-DF2": 0.76, "r²SCAN+rVV10": 0.71, "optB88-vdW": 0.82, "RPBE": 0.89}, {"member": "IrSi(011)", "rev-vdW-DF2": 1.02, "r²SCAN+rVV10": 1.05, "optB88-vdW": 1.08, "RPBE": 1.15}, {"member": "Mo(111)", "rev-vdW-DF2": 0.66, "r²SCAN+rVV10": 0.63, "optB88-vdW": 0.7, "RPBE": 0.83}, {"member": "Ni(111)", "rev-vdW-DF2": 0.4, "r²SCAN+rVV10": 0.4, "optB88-vdW": 0.38, "RPBE": 0.38}, {"member": "Pt(111)", "rev-vdW-DF2": 0.93, "r²SCAN+rVV10": 0.81, "optB88-vdW": 1.02, "RPBE": 1.09}, {"member": "Rh(111)", "rev-vdW-DF2": 0.56, "r²SCAN+rVV10": 0.58, "optB88-vdW": 0.57, "RPBE": 0.58}, {"member": "Ru(0001)", "rev-vdW-DF2": 0.49, "r²SCAN+rVV10": 0.51, "optB88-vdW": 0.5, "RPBE": 0.51}, {"member": "Ru(10-11)", "rev-vdW-DF2": 0.33, "r²SCAN+rVV10": 0.32, "optB88-vdW": 0.32, "RPBE": 0.3}, {"member": "RuAl(110)", "rev-vdW-DF2": 0.36, "r²SCAN+rVV10": 0.24, "optB88-vdW": 0.4, "RPBE": 0.48}, {"member": "ScSi(010)", "rev-vdW-DF2": 0.87, "r²SCAN+rVV10": 0.88, "optB88-vdW": 0.85, "RPBE": 0.86}, {"member": "δ-Ni₂Si(100)", "rev-vdW-DF2": 0.73, "r²SCAN+rVV10": 0.5, "optB88-vdW": 0.71, "RPBE": 0.85}], "agreement": {"margin": 0.05, "all methods but RPBE": {"on_each_member's_sign": {"agree": 13, "disagree": 0}, "on_each_pair's_order": {"agree": 65, "disagree": 5, "too_close_to_tell": 8}}, "all methods": {"on_each_member's_sign": {"agree": 13, "disagree": 0}, "on_each_pair's_order": {"agree": 60, "disagree": 7, "too_close_to_tell": 11}}, "r²SCAN+rVV10 against rev-vdW-DF2": {"on_each_member's_sign": {"agree": 13, "disagree": 0}, "on_each_pair's_order": {"agree": 68, "disagree": 3, "too_close_to_tell": 7}, "mean_difference": -0.03, "mean_absolute_difference_as_percent_of_the_mean_size": 7.9, "mean_absolute_difference_in_changes_between_members_as_percent_of_their_mean_size": 26.8}, "optB88-vdW against rev-vdW-DF2": {"on_each_member's_sign": {"agree": 13, "disagree": 0}, "on_each_pair's_order": {"agree": 69, "disagree": 0, "too_close_to_tell": 9}, "mean_difference": 0.00385, "mean_absolute_difference_as_percent_of_the_mean_size": 6.1, "mean_absolute_difference_in_changes_between_members_as_percent_of_their_mean_size": 19.8}, "RPBE against rev-vdW-DF2": {"on_each_member's_sign": {"agree": 13, "disagree": 0}, "on_each_pair's_order": {"agree": 65, "disagree": 1, "too_close_to_tell": 12}, "mean_difference": 0.0492, "mean_absolute_difference_as_percent_of_the_mean_size": 11.9, "mean_absolute_difference_in_changes_between_members_as_percent_of_their_mean_size": 33.0}}}]}